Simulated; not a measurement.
{"formula": "Ba3SiI2", "space_group": "Fddd", "property": "surface energy and band edges", "of": {"face": "(0 0 1)", "terminations": ["I, with 2 Ba at 0.12 Å beneath it as cut", "I, with Si at 0.21 Å beneath it as cut"]}, "method": {"name": "r²SCAN+rVV10 on a slab", "program": "dft"}, "notes": ["The cut breaks 8.5 Ba–I (3.67 to 3.71 Å) and 2.8 Ba–Si (3.26 Å) bonds per nm², for the two new faces together.", "The slab's two sides differ, so its energy and stress are their means, and any pair of numbers is in the order of the terminations.", "The slab is bare and stoichiometric. A learned potential (PET-OMat) chose its cut.", "The values leave out spin–orbit coupling."], "caution": "Some of these results are doubtful; see the notes after them.", "values": {"mean_surface_energy_J_per_m2": null, "ionisation_energy_eV": null, "electron_affinity_eV": null}, "structure": {"origin_choice": 2, "cell": {"a": 10.042, "b": 14.042, "c": 29.523}, "sites": [["Ba", "16e", 0.3347, 0.125, 0.125], ["Ba", "32h", 0.1099, 0.357, 0.2158], ["Si", "16g", 0.125, 0.125, 0.0408], ["I", "16g", 0.125, 0.125, 0.3789], ["I", "16g", 0.125, 0.125, 0.5479]], "relaxed_in": "r²SCAN+rVV10", "starting_structure": "a measured one from the Crystallography Open Database", "slab": {"atoms": 48, "thickness_A": 29.5, "surface_cell": {"a": 8.63, "b": 8.63, "gamma": 108.9}}}, "ground_state": {"method": "r²SCAN+rVV10", "program": "dft", "energy_above_hull_meV_per_atom": 0, "magnetic_order": "none"}, "notes_on_the_results": {"notes": ["As cut, the slab has an electric field inside, from a polar cut or from charge that passes between its sides, and it wasn't relaxed. Another termination of this face needn't have one. Such a field tilts a slab's levels, and makes its energy depend on its thickness. So its figures are unreliable, and none is given as a value.", "The remaining notes are on the crystal's structure and ground state.", "The ground state's band edges weren't searched for again with spin–orbit coupling, so its gap with that may be too wide.", "In r²SCAN+rVV10, a gap as narrow as this crystal's is often half the real one, or less."], "on_the_method": {"known_error": "None applies, since it gives no value."}}, "run_times": {"this_property": ["The learned potential PET-OMat, first guess at the structure, which DFT may not use (24 atoms): 8 s on 4 vCPUs (AMD EPYC).", "The learned potential PET-OMat, screening and relaxations of candidate slabs, 3 runs (at most 128 atoms): from 56 s (1 face) to 5.1 min (14 faces) on 16 vCPUs (AMD EPYC), summing to 8.4 min.", "r²SCAN+rVV10 relaxation in a fixed cell, 6 runs (cell with vacuum): from 32 s (24 atoms, 9 k-points, 5 steps) to 1.8 min (72 atoms, 6 k-points, 6 steps) on 16 vCPUs (AMD EPYC), summing to 6.9 min.", "r²SCAN+rVV10 single point, 14 runs: from 16 s (24 atoms, 16 k-points, cell with vacuum) to 3.0 min (48 atoms, 49 k-points, cell with vacuum) on 16 vCPUs, summing to 13 min.", "r²SCAN+rVV10 single point (24 atoms, 4 k-points, cell with vacuum): 15 s on 4 vCPUs (AMD EPYC).", "r²SCAN+rVV10 single point with band energies, 4 runs: from 14 s (24 atoms, 25 k-points, bands at 1 k-point) to 3.5 min (72 atoms, 8 k-points, bands at 17 k-points, cell with vacuum) on 16 vCPUs, summing to 8.1 min.", "HSE06 single point with band energies, 2 runs (24 atoms, 9 k-points): 25 s (bands at 3 k-points) and 28 s (bands at 4 k-points) on 32 vCPUs (AMD EPYC).", "HSE06 single point, 3 runs (4 k-points, cell with vacuum): from 49 s (24 atoms) to 3.5 min (48 atoms) on 16 vCPUs (AMD EPYC), summing to 7.8 min.", "Together these used 12 vCPU-hours.", "These runs were for 4 cuts of its faces together."]}}